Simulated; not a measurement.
{"formula": "TaNiRuIr", "space_group": "Pmmm", "property": "optical response and colour of a metal", "method": {"name": "r²SCAN", "program": "dft", "known_error": "In our tests on 21 metals, its reflectance near 633 nm missed the measured one by 4 percentage points in the median, but by 19 to 28 in copper, TiN and AuAl₂, and in an earlier test by 38 in VN."}, "notes": ["The spectrum is that of independent particles, without local fields or spin–orbit coupling. The free electrons' damping isn't calculated, but taken as 0.1 eV. The transitions between bands are smeared by 0.1 eV, and their lifetimes, which would smooth peaks and dips, are left out.", "A reflectance is a flat surface's at normal incidence, and the colour is that of its mirror reflection in daylight. They and ε are means over polarisations. The film is free-standing and has that mean ε, and the sunlight is AM1.5G. The sphere is far smaller than the wavelength, and a value for a range is a mean over photon energy.", "The lowest plasmon is taken as the first energy at which ε₁ rises through zero with an ε₂ under 2, or under 5 if that zero is sharp. The strongest peak of energy loss can lie far higher. Over 8 eV ε₁ often grazes zero, so the plasmon can be many eV wide, and another zero could have counted. Its energy hasn't been tested against measurement."], "values": {"unscreened_plasma_energy_of_free_electrons_eV": 5.24, "least_unscreened_plasma_energy_over_polarisations_eV": 4.41, "polarisation_of_plasmon_and_onset": "along c", "lowest_plasmon_eV": 14.66, "interband_onset_eV": null, "reflectance_percent": {"450 nm": 65, "550 nm": 60, "633 nm": 59, "650 nm": 59}, "permittivity_at_633_nm": {"ε1": 15, "ε2": 37}, "interband_ε2": {"0.5 eV": 41, "0.75 eV": 33, "1 eV": 36, "1.25 eV": 31, "1.5 eV": 32, "2 eV": 36, "3 eV": 28, "5 eV": 12}, "colour_CIELAB": {"L*": 82, "a*": 0, "b*": -4, "C*": 4}, "sunlight_absorbed_by_an_opaque_piece_percent": 39, "daylight_through_a_10_nm_film_percent": 10, "width_of_hyperbolic_range_eV": 0.0, "absorption_of_a_small_sphere_in_water_um2_per_um3": {"400 to 700 nm": 6.8, "700 to 1350 nm": 3.4}, "mean_interband_ε2_from_800_to_2500_nm": 33}, "structure": {"cell": {"a": 3.69, "b": 3.831, "c": 3.916}, "sites": [["Ta", "1a", 0, 0, 0], ["Ni", "1g", 0, 0.5, 0.5], ["Ru", "1f", 0.5, 0.5, 0], ["Ir", "1d", 0.5, 0, 0.5]], "relaxed_in": "r²SCAN", "starting_structure": "a calculated one from the Alexandria database"}, "ground_state": {"method": "r²SCAN", "program": "dft", "energy_above_hull_meV_per_atom": 7, "magnetic_order": "none"}, "notes_on_the_results": {"notes": ["The free electrons' plasma energy is 5.24 eV (4.4 along a, 5.2 along b and 5.9 along c). The plasmon is given for light polarised along c, where the crystal conducts best. That polarisation's ε₁ first rises through zero at 1.22 eV, but with an ε₂ of 28 that is too damped to count as a plasmon. The lowest zero that is sharp, or has little loss, is the plasmon at 14.66 eV.", "Up to 8 eV, the mean ε₂ of the transitions between bands has a local peak of 43 at 2.5 eV. For light polarised along c, the ε₂ of the transitions between bands is already over 1 at 0.3 eV, the lowest energy that is looked at, so no onset is given. A clear window, in which it stays under 1 just above the plasmon, is looked for only where the plasmon lies under 5 eV.", "At 633 nm, depending on the polarisation, it reflects 62% along a, 57% along b and 58% along c, a contrast of 5 points.", "The absorption of a small sphere of it in water has no strong, clear peak between 0.5 and 5 eV, but rises to 37 μm² per μm³ by 5 eV. The sphere's plasmon needs ε₁ near −3.5 and a small ε₂.", "From 0.66 eV to 1.21 eV, ε₁ is negative for one polarisation and positive for another, and that is the widest of several such stretches. But to count as hyperbolic it has to be larger in size than ε₂ in both, and no such range is 0.05 eV wide. Within that stretch it comes nearest at 0.80 eV, where ε is 17 + 29i along a, 5.7 + 48i along b and −25 + 40i along c."]}, "run_times": {"this_property": ["r²SCAN single point with independent-particle optics (4 atoms, 1,024 k-points, 71 bands, k·p interpolation between the k-points): 74 s on 4 vCPUs (AMD EPYC)."]}}